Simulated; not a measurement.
{"formula": "Ag3BiO3", "space_group": "I4_1", "property": "point defect", "of": {"defect": "interstitial H"}, "method": {"name": "DD-RSH-CAM supercell at one k-point, with the atoms held where r²SCAN left them after a search in PBEsol, and corrected for its size", "program": "VASP 6.6.1, with our DFT code for the band gap and the permittivities, and pydefect 0.10.1 for the correction"}, "notes": ["Charges from +1 to −1 were calculated, in a supercell of 112 atoms whose images lie 11.0 Å apart. There, at one mean-value k-point, away from Γ, VASP relaxed twelve defect structures with PBEsol, and then, with r²SCAN, the best at each charge that the defect held. A relaxation stops, often at its first step in the second functional, once it is predicted to gain under 4 meV more in the first or 8 meV in the second, and that gain is counted. One that runs out of steps may have up to 50 meV left. The size correction (after Kumagai and Oba) uses a static permittivity of 15.0 to 17.0 by axis.", "Only its likeliest places were calculated, so a lower one may have been missed. Only the nearest neighbours are listed, so longer bonds may be left out.", "In our tests on nine oxides of Zn, Cd or main-group metals, DD-RSH-CAM's gap was always wider than the measured one, by 0.7 eV on average. So this gap may be too wide, and levels may lie nearer one edge or both than is given.", "The remaining notes are on the crystal's structure and ground state.", "r²SCAN puts Cu's and Ag's filled d levels too high, so such a compound's gap is typically 0.8 to 1.5 eV too narrow, and can close."], "caution": "Some of these results are doubtful; see the notes after them.", "values": {"host_band_gap_eV": 2.97, "stable_charges": null, "transition_levels": [{"charges": "+1/-1", "above_valence_band_eV": null, "below_conduction_band_eV": null}]}, "structure": {"cell": {"a": 14.276, "c": 8.783}, "sites": [["Ag", "8b", 0.0001, 0.2295, 0], ["Ag", "8b", 0.0263, 0.5886, 0.1168], ["Ag", "8b", 0.054, 0.4095, 0.7849], ["Ag", "8b", 0.0595, 0.9169, 0.2253], ["Ag", "8b", 0.1449, 0.1965, 0.7666], ["Ag", "8b", 0.1492, 0.7158, 0.2464], ["Bi", "8b", 0.0986, 0.7783, 0.6299], ["Bi", "8b", 0.0994, 0.2716, 0.3777], ["O", "8b", 0.0376, 0.9075, 0.6637], ["O", "8b", 0.0354, 0.3994, 0.3377], ["O", "8b", 0.0443, 0.2822, 0.6525], ["O", "8b", 0.0429, 0.7945, 0.3617], ["O", "8b", 0.1254, 0.245, 0.1317], ["O", "8b", 0.1277, 0.7558, 0.8762]], "relaxed_in": "r²SCAN", "starting_structure": "a measured one from the Crystallography Open Database"}, "ground_state": {"method": "r²SCAN", "program": "our DFT code", "energy_above_hull_meV_per_atom": 3, "magnetic_order": "none"}, "notes_on_the_results": {"notes": ["VASP then ran DD-RSH-CAM on three of the defect's structures and on the perfect cell, with the atoms held. Those are the states that were stable in r²SCAN or might become so, and the hybrid hasn't tested any other charge. The valence-band top is the perfect cell's highest level, moved by r²SCAN's step from its k-point to the true top, and the gap of 3.0 eV is DD-RSH-CAM's by our DFT code. These values leave out spin–orbit coupling, which narrows the ground state's gap by 0.08 eV. DD-RSH-CAM's share of exact exchange falls from 100% at short range to 14% at long range, which is the inverse of the crystal's electronic permittivity, and is half way between at 0.4 Å.", "As the Fermi level rises through the gap, the defect's charge seems to go from +1 to −1. (+1/−1) isn't settled: at a charge of 0, the search for a trapped electron found only one that has at most a quarter of its orbital on any one atom, and whose depth this method can't give. Whatever that state's energy, the charges +1 and −1 cross 2.30 eV above the valence-band top and 0.68 eV below the conduction-band bottom, so the donor level is at least that deep. The charge of −1 may not be stable at all, since the state at a charge of 0 may lie lower.", "Counting from the valence-band top, the study from r²SCAN's energies, in HSE06's gap of 2.6 eV, has (+1/−1) unsettled at 2.03 eV.", "At a charge of +1, it has 1 O at 0.97 Å. At a charge of −1, it has 1 O at 0.99 Å, and 2 Ag atoms have moved 0.7 to 0.8 Å off their sites.", "In r²SCAN the lowest state at a charge of −1 came from the proton's own structure, and lies 0.20 eV below the best from the other starting structures. From +1 to that state the H stays bonded to O, and one Ag–Ag bond lengthens from 2.97 to 3.70 Å."], "on_the_method": {"known_error": "This sort of defect wasn't checked systematically, but donors' levels deeper than 0.1 eV were 0.4 eV from measured ones on average, and anion vacancies' 0.2 eV."}}, "run_times": {"this_property": ["Our DFT code, r²SCAN DFPT permittivity and Born charges with their ground state (56 atoms, 3×3×3 k-mesh, further k-points of its own for the field's response): 3.0 min on 16 vCPUs (Intel Xeon).", "Our DFT code, RPA@r²SCAN dielectric matrix at one q-point with its ground state (56 atoms, 1 k-point, 3,733 empty bands, 100 eV screening cutoff): 5.4 min on 16 vCPUs (Intel Xeon).", "Our DFT code, DD-RSH-CAM single point (56 atoms, 2×2×2 k-mesh): 5.8 min on 32 vCPUs (Intel Xeon).", "Our DFT code, DD-RSH-CAM's screened stand-in single point with band energies (56 atoms, 2×2×2 k-mesh, bands at 2 k-points): 7.8 min on 32 vCPUs (Intel Xeon).", "Our DFT code, HSE06 single point with band energies (56 atoms, 2×2×2 k-mesh, bands at 2 k-points): 8.8 min on 32 vCPUs (Intel Xeon).", "Our DFT code, r²SCAN single point with band energies (56 atoms, 24 k-points, bands at 4 k-points): 39 s on 16 vCPUs (Intel Xeon).", "Our DFT code, r²SCAN DFPT Γ-point phonons, permittivity and Born charges with their ground state (56 atoms, 3×3×3 k-mesh, further k-points of its own for the field's response): 21 min on 16 vCPUs (Intel Xeon).", "pydefect, finite-size charge corrections, 22 runs: 2 to 3 s each on 4 vCPUs (AMD EPYC), summing to 51 s.", "Its runs, timed or not, include those on the perfect crystal, and the semilocal search for the defect's structures."]}}